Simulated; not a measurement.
{"formula": "CeSnOS2", "space_group": "P4/nmm", "property": "a calculation that gave no result", "of": {"calculation": "magnetocrystalline anisotropy", "settings": {"functional": "r2SCAN", "self-consistent": false}}, "method": {"name": "magnetocrystalline anisotropy, for the crystal as relaxed in r²SCAN", "program": "dft"}, "notes": ["The remaining notes are on the crystal's structure and ground state.", "r²SCAN leaves the 4f electron of trivalent Ce at the Fermi level, which can make an insulator a metal. A partly filled 4f shell has several states in r²SCAN, and a calculation can end in one that is up to 0.1 eV per atom above the lowest.", "r²SCAN can give a metal moments that are too large, or that the real one lacks, and can choose the wrong order."], "caution": "The crystal's structure or ground state is in some doubt; see the notes after the results.", "structure": {"origin_choice": 2, "cell": {"a": 3.895, "c": 13.598}, "sites": [["Ce", "2c", 0.25, 0.25, 0.0945], ["Sn", "2c", 0.25, 0.25, 0.623], ["O", "2a", 0.75, 0.25, 0], ["S", "2c", 0.25, 0.25, 0.3894], ["S", "2c", 0.25, 0.25, 0.8101]], "relaxed_in": "r²SCAN", "starting_structure": "a calculated one, made by putting other elements into a structure from the Materials Project or the Crystallography Open Database and relaxing it with the learned potential PET-OMat"}, "ground_state": {"method": "r²SCAN", "program": "dft", "energy_above_hull_meV_per_atom": 10, "magnetic_order": "ferromagnetic", "kind_of_order_is_decided_in_this_method": false}, "notes_on_the_results": {"notes": ["The anisotropy is not settled, since the spins' response to spin–orbit coupling could not be solved.", "The remaining notes are on the crystal's structure and ground state.", "The magnetic order is undecided, since the lowest states are too close to rank with confidence."]}, "run_times": {"this_calculation": ["r²SCAN single point with force-theorem magnetic anisotropy, stopped by an error (10 atoms, 200 k-points, spin-polarised): 62 s on 16 vCPUs (Intel Xeon)."]}}